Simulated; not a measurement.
{"title": "SiH₃* → SiH₃(g), at a surface Si atom on otherwise H-covered 4H-SiC(11-20)", "sort": "desorption of a radical", "process": "epitaxy on 4H-SiC from the vapour, or its doping, pretreatment or contamination", "equation": "SiH₃* → SiH₃(g)", "surface": "H-covered 4H-SiC(11-20): the unreconstructed a-plane. Each dangling bond bears H, except at the reacting site. The site is two bonded surface atoms (Si and C), of which the first bears SiH₃ and the second H. The step takes place at the first of those two atoms. In the equation, * marks a group on the surface.", "series": [{"series": "desorption of a radical, as the reaction changes (crystal: 4H-SiC; face: (11-20); cover of the other sites: H; other atom's group: H; at a surface Si atom)", "what_changes": "the reaction", "here": "SiH₃* → SiH₃(g)"}, {"series": "desorption of a radical, as the face changes (reaction: SiH₃* → SiH₃(g); crystal: 4H-SiC; cover of the other sites: H; other atom's group: H)", "what_changes": "the face", "here": "(11-20), at a surface Si atom"}], "method": {"slab": "The slab has 5 atomic layers, and was built at the bulk's r²SCAN+rVV10 lattice constants. Its lowest layer is held, as is the underside's ending of H. The top's reconstruction and cover were chosen, and weren't tested against others. For this record DFT relaxed all but the 32 held atoms of the slab's 115 (Si₄₁C₄₀H₃₄), in a periodic cell of 10.65 by 10.07 Å at 90° (1.07 nm²) that is 22.5 Å high.", "dft": "Plane-wave PAW DFT in our DFT code, with a cutoff of 510 eV (around which the plane waves fade out), a 2×2 mesh of k-points shifted from Γ by 0.5 and 0.5 of a step, Gaussian smearing of 0.02 eV and a dipole correction. Each gas is one molecule in a box, at the same cutoff. Structures were converged on r²SCAN+rVV10's own forces, to 0.03 eV/Å unless a doubt says otherwise, by our optimiser, in which a learned potential only chooses the next point. Each energy is then a single point with a search for lower electronic states, magnetic ones included. The values in HSE06-D3(BJ), rev-vdW-DF2, RPBE and ωB97M-V are such single points on r²SCAN+rVV10's structures, and not those methods' own minima or saddles. RPBE has no dispersion term, so can put a state that dispersion binds, as it does a large adsorbed molecule, far too high.", "search": "Where a state's sites or forms were searched, that was done with the potential PET-MAD (PET-MAD-S 1.6, learned from r²SCAN without spin), with D3(BJ) added. DFT relaxed the lowest few, and its lowest is given, passing over any that were seen to have split or swapped atoms. A lower form may exist."}, "known_errors": ["Too few measurements were found to check this sort of step. Against the measured barrier to methyl's desorption from GaAs(001), whose face and coverage needn't be ours, r²SCAN+rVV10 was 0.37 eV too low (19% of its size). On the same structures the error was 0.26 eV (13%) in HSE06-D3(BJ), 0.36 eV (18%) in rev-vdW-DF2, 0.74 eV (38%) in RPBE.", "On our structures, mostly of non-metals, VASP's single points repeated 133 of r²SCAN+rVV10's barriers to 0.008 eV on average (1% of their mean size), and 159 reaction energies to 0.012 eV (1%). A finer k-mesh moved such values by under 0.01 eV on average (under 1%), and by 0.17 eV at most.", "Energies are electronic ones, extrapolated to no smearing, with no zero-point, thermal or entropy terms and no spin–orbit coupling. They hold for this slab and coverage, and the slab's size wasn't varied for this case."], "values": [{"quantity": "desorption energy", "definition": "The energy that it takes to break the Si–Si bond and carry the radical to the gas, with the surface relaxed before and after. No path between the two was calculated.", "eV": {"r²SCAN+rVV10": 3.06, "HSE06-D3(BJ)": 3.37, "rev-vdW-DF2": 3.1, "RPBE": 2.52, "ωB97M-V": 3.44}, "agreement": "The slab's 4 methods with dispersion agree on the sign, and span 0.38 eV, or 12% of r²SCAN+rVV10's value. RPBE, without dispersion, has the same sign as r²SCAN+rVV10."}], "states": {"about": "All of these are r²SCAN+rVV10's, unless a key names another method. An atom's number is its place in the cell, and a bonded neighbour is any atom within about 1.3 times the sum of the covalent radii, which at a saddle can be a mere contact. Atoms' moments are Hirshfeld's. A slab's gap and edges are those of the whole thin slab at its k-points, surface states and underside included, so they aren't the material's own. Those points omit Γ, so they can overstate even the slab's gap, and serve only to compare states. Where a molecule has no bound empty level, its LUMO is a state of its box. The dipole is the whole cell's, and is positive where its positive end is on top.", "each": [{"state": "the surface before", "formula": "Si₄₁C₄₀H₃₄", "forms_relaxed_by_dft": 2, "bonded_neighbours_Å": {"Si9": "C8 1.87, C11 1.88, C23 1.89, Si112 2.36", "Si112": "H113 1.49, H115 1.49, H114 1.49, Si9 2.36"}, "bader_charges_e": {"Si9": 2.27, "Si112": 1.93}, "gap_eV": {"r²SCAN+rVV10": 3.92, "HSE06-D3(BJ)": 4.52}, "band_edges_from_the_vacuum_eV": {"r²SCAN+rVV10": {"highest_filled": -5.72, "lowest_empty": -1.8}, "HSE06-D3(BJ)": {"highest_filled": -6.12, "lowest_empty": -1.59}}, "dipole_e_Å": -0.08, "positions_Å": "C8 6.20 4.39 13.31; Si9 4.45 5.05 13.38; C11 4.46 6.94 13.32; C23 3.55 4.40 11.84; Si112 3.76 4.65 15.60; H113 3.45 3.25 16.02; H114 4.94 5.10 16.39; H115 2.61 5.50 16.00"}, {"state": "the surface after", "formula": "Si₄₀C₄₀H₃₁", "forms_relaxed_by_dft": 2, "bonded_neighbours_Å": {"Si9": "C8 1.87, C11 1.88, C23 1.88"}, "bader_charges_e": {"Si9": 2.15}, "moments_muB": {"cell": 1.0, "Si9": 0.6}, "gap_eV": {"r²SCAN+rVV10": 1.9, "HSE06-D3(BJ)": 2.34}, "band_edges_from_the_vacuum_eV": {"r²SCAN+rVV10": {"highest_filled": -4.56, "lowest_empty": -2.66}, "HSE06-D3(BJ)": {"highest_filled": -4.84, "lowest_empty": -2.5}}, "dipole_e_Å": -0.01, "positions_Å": "C8 6.19 4.38 13.32; Si9 4.44 5.05 13.33; C11 4.45 6.93 13.32; C23 3.55 4.40 11.81"}, {"state": "SiH₃ in the gas", "formula": "SiH₃", "bonded_neighbours_Å": {"Si1": "H4 1.48, H2 1.48, H3 1.48"}, "bader_charges_e": {"Si1": 2.07}, "moments_muB": {"molecule": 1.0, "Si1": 0.86}, "homo_lumo_gap_eV": {"r²SCAN+rVV10": 2.72, "HSE06-D3(BJ)": 3.07}}]}, "run_times": ["relaxations with the learned potential PET-MAD and D3(BJ), 2 runs (111 to 115 atoms): 22 to 26 s each on 8 vCPUs (AMD EPYC, Intel Xeon).", "r²SCAN+rVV10 relaxation in our DFT code, with the learned potential PET-MAD choosing the steps, 4 runs (111 to 115 atoms): 88 to 171 s each on 16 vCPUs (AMD EPYC, Intel Xeon 6975P-C).", "r²SCAN+rVV10 single point in our DFT code, with a search for lower electronic states, 4 runs (111 to 115 atoms): 47 to 129 s each on 16 vCPUs (AMD EPYC, Intel Xeon).", "rev-vdW-DF2 single point in our DFT code, with a search for lower electronic states, 2 runs (111 to 115 atoms): 48 to 68 s each on 16 vCPUs (AMD EPYC, Intel Xeon).", "RPBE single point in our DFT code, with a search for lower electronic states, 2 runs (111 to 115 atoms): 32 to 42 s each on 16 vCPUs (AMD EPYC).", "HSE06-D3(BJ) single point in our DFT code, with a search for lower electronic states, 2 runs (111 to 115 atoms): 213 to 251 s each on 16 vCPUs (AMD EPYC).", "ωB97M-V single point in our DFT code, with a search for lower electronic states, 2 runs (111 to 115 atoms): 819 to 1,054 s each on 16 vCPUs (AMD EPYC).", "r²SCAN+rVV10 relaxation of a molecule in our DFT code, with the learned potential PET-MAD choosing the steps (4 atoms): 36 s on 8 vCPUs (AMD EPYC).", "r²SCAN+rVV10 single point of a molecule in our DFT code, with a search for lower electronic states (4 atoms): 18 s on 8 vCPUs (AMD EPYC).", "rev-vdW-DF2 single point of a molecule in our DFT code, with a search for lower electronic states (4 atoms): 13 s on 8 vCPUs (AMD EPYC).", "RPBE single point of a molecule in our DFT code, with a search for lower electronic states (4 atoms): 8 s on 8 vCPUs (AMD EPYC).", "HSE06-D3(BJ) single point of a molecule in our DFT code, with a search for lower electronic states (4 atoms): 10 s on 8 vCPUs (AMD EPYC).", "ωB97M-V single point of a molecule in our DFT code, with a search for lower electronic states (4 atoms): 64 s on 8 vCPUs (AMD EPYC)."]}